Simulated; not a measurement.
{"formula": "ZrSnS4", "space_group": "Pmn2_1", "property": "spin–orbit splittings at the band edges", "method": {"name": "r²SCAN with spin–orbit coupling", "program": "dft", "known_error": "In our tests on 11 semiconductors with no atom heavier than tellurium, r²SCAN's split-off energies were typically 5% under the measured ones (in Carrier and Wei, arXiv:cond-mat/0403409), while its gaps are usually too narrow, and its spin splittings have had only one test against measurement (Sakano et al., arXiv:1205.3005)."}, "notes": ["The bands, and so the gap, were made self-consistent with spin–orbit coupling, with no atom moved.", "Coordinates of k are in the reciprocal axes of the conventional cell."], "caution": "The crystal's structure or ground state is in some doubt; see the notes after the results.", "structure": {"cell": {"a": 3.658, "b": 6.422, "c": 11.894}, "sites": [["Zr", "2a", 0, 0.0825, 0], ["Sn", "2a", 0, 0.4186, 0.4997], ["S", "2a", 0, 0.0803, 0.622], ["S", "2a", 0, 0.4213, 0.1222], ["S", "2a", 0, 0.7425, 0.8774], ["S", "2a", 0, 0.7559, 0.3775]], "relaxed_in": "r²SCAN+rVV10", "starting_structure": "a calculated one from the Open Quantum Materials Database"}, "values": {"r²SCAN_gap_without_the_coupling_eV": 0.43, "r²SCAN_gap_with_the_coupling_eV": 0.42, "valence_top_at": "near k = (0.03, 0, 0)", "conduction_bottom_at": "zone-boundary point k = (0.5, 0.5, 0.5)", "valence_spin_splitting_meV": 3, "valence_spin_splitting_coefficient_α_eV_Å": "under 0.05", "conduction_spin_splitting_meV": 0, "conduction_spin_splitting_coefficient_α_eV_Å": "under 0.05"}, "ground_state": {"method": "r²SCAN+rVV10", "program": "dft", "energy_above_hull_meV_per_atom": 68, "magnetic_order": "none"}, "notes_on_the_results": {"notes": ["Without the coupling, neither edge is a threefold level that lies clear of the other bands, so no split-off energy is given.", "Spins at the valence edge: the band's two branches lie 3.4 meV apart. The edge lies 0.048 Å⁻¹ from Γ, where time reversal makes them meet, and 1.3 meV higher than the band there. Near Γ they have no splitting that is linear in k, or one with a coefficient under 0.05 eV Å. The fit gives about 0.044, which is too small to be resolved here.", "Spins at the conduction edge: the band's two branches lie within 1 meV of each other. Near the zone-boundary point k = (0.5, 0.5, 0.5) they have no splitting that is linear in k, or one with a coefficient under 0.05 eV Å. The fit gives about 0.007, which is too small to be resolved here.", "The remaining notes are on the crystal's structure and ground state.", "In r²SCAN+rVV10, a gap as narrow as this crystal's is often half the real one, or less."]}, "run_times": {"this_property": ["r²SCAN single point, 2 runs (12 atoms): 10 s (36 k-points) and 17 s (150 k-points) on 4 vCPUs (AMD EPYC).", "r²SCAN single point with band energies (12 atoms, 80 k-points, bands at 114 k-points): 16 s on 16 vCPUs (AMD EPYC).", "r²SCAN single point with band energies (12 atoms, 80 k-points, bands at 16 k-points): 17 s on 4 vCPUs (AMD EPYC).", "r²SCAN+SOC single point with band energies (12 atoms, 60 k-points, with a search for the band edges over many further k-points): 46 s on 16 vCPUs (AMD EPYC).", "Together these used 19 vCPU-minutes."]}}